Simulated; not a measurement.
{"series": "Capture at the levels of Cr_Hf in Hf₀.₅Zr₀.₅O₂ in hafnia's polar orthorhombic form, with Hf and Zr in alternate (001) planes", "what_changes": "the charge", "about": "These values are gathered from the members' own records, and the series may have further members that aren't given here. A pair of members is compared in the methods that have both. The methods disagree on it if two put it in opposite orders, each by more than any stated margin, and it's otherwise too close to tell if one is within that margin. Signs are counted likewise. A percentage is null where the mean size is within the margin. Agreement between methods doesn't show that they're right.", "quantities": [{"quantity": "the level above the valence band, in eV", "methods_and_checks": ["DFT, in supercells of 120 to 224 sites, with the screened hybrid HSE06, r²SCAN with 1/ε∞ of exact exchange (DD-r²SCAN), the middle-range hybrid HISS and plain r²SCAN. Each has its own band edges and its own curves, along the line between the two charges' minima. A small v is a vacancy. HSE06's levels passed their lab check, missing 55 measured ones, mostly in Si, Ge and GaN, by 0.13 eV on average (10% of the gap), while HISS's and r²SCAN's failed it. HSE06's differences within a host missed by 0.14 eV, nearly their own mean size, its only three in oxides were about 0.4 eV too shallow, and no gate oxide or silicon nitride was checked."], "members": [{"member": "(+1/0)", "HSE06": 1.07, "DD-r²SCAN": 1.2, "HISS": 1.15, "r²SCAN": 0.74}, {"member": "(0/-1)", "HSE06": 1.66, "DD-r²SCAN": 1.8, "HISS": 1.8, "r²SCAN": 1.32}, {"member": "(-1/-2)", "HSE06": 4.21, "DD-r²SCAN": 4.62, "HISS": 4.62, "r²SCAN": 3.75}], "agreement": {"margin": 0.03, "all methods": {"on_each_member's_sign": {"agree": 3, "disagree": 0}, "on_each_pair's_order": {"agree": 3, "disagree": 0}}, "DD-r²SCAN against HSE06": {"on_each_member's_sign": {"agree": 3, "disagree": 0}, "on_each_pair's_order": {"agree": 3, "disagree": 0}, "mean_difference": 0.227, "mean_absolute_difference_as_percent_of_the_mean_size": 9.8, "mean_absolute_difference_in_changes_between_members_as_percent_of_their_mean_size": 8.9}, "HISS against HSE06": {"on_each_member's_sign": {"agree": 3, "disagree": 0}, "on_each_pair's_order": {"agree": 3, "disagree": 0}, "mean_difference": 0.21, "mean_absolute_difference_as_percent_of_the_mean_size": 9.1, "mean_absolute_difference_in_changes_between_members_as_percent_of_their_mean_size": 10.5}, "r²SCAN against HSE06": {"on_each_member's_sign": {"agree": 3, "disagree": 0}, "on_each_pair's_order": {"agree": 3, "disagree": 0}, "mean_difference": -0.377, "mean_absolute_difference_as_percent_of_the_mean_size": 16.3, "mean_absolute_difference_in_changes_between_members_as_percent_of_their_mean_size": 4.1}}}, {"quantity": "the mean of the two charges' relaxation energies, in eV", "methods_and_checks": ["DFT, in supercells of 120 to 224 sites, with the screened hybrid HSE06, r²SCAN with 1/ε∞ of exact exchange (DD-r²SCAN), the middle-range hybrid HISS and plain r²SCAN. Each has its own band edges and its own curves, along the line between the two charges' minima. A small v is a vacancy. These missed their lab check: 20 in HSE06, mostly in GaN, were too large by 0.17 eV on average (53% of their mean), as an offset and not a factor, though changes within a host were good to 28%."], "members": [{"member": "(+1/0)", "note": "r²SCAN's rests on an extended curve.", "HSE06": 1.26, "DD-r²SCAN": 1.23, "HISS": 1.31, "r²SCAN": 1.05}, {"member": "(0/-1)", "HSE06": 1.26, "DD-r²SCAN": 1.28, "HISS": 1.37, "r²SCAN": 1.09}, {"member": "(-1/-2)", "note": "r²SCAN's rests on an extended curve.", "HSE06": 1.43, "DD-r²SCAN": 1.47, "HISS": 1.59, "r²SCAN": 1.16}], "agreement": {"margin": 0.03, "all methods": {"on_each_member's_sign": {"agree": 3, "disagree": 0}, "on_each_pair's_order": {"disagree": 0}}, "DD-r²SCAN against HSE06": {"on_each_member's_sign": {"agree": 3, "disagree": 0}, "on_each_pair's_order": {"disagree": 0}, "mean_difference": 0.01, "mean_absolute_difference_as_percent_of_the_mean_size": 2.3, "mean_absolute_difference_in_changes_between_members_as_percent_of_their_mean_size": 41.2}, "HISS against HSE06": {"on_each_member's_sign": {"agree": 3, "disagree": 0}, "on_each_pair's_order": {"disagree": 0}, "mean_difference": 0.107, "mean_absolute_difference_as_percent_of_the_mean_size": 8.1, "mean_absolute_difference_in_changes_between_members_as_percent_of_their_mean_size": 64.7}, "r²SCAN against HSE06": {"on_each_member's_sign": {"agree": 3, "disagree": 0}, "on_each_pair's_order": {"disagree": 0}, "mean_difference": -0.217, "mean_absolute_difference_as_percent_of_the_mean_size": 16.5, "mean_absolute_difference_in_changes_between_members_as_percent_of_their_mean_size": 58.8}}}, {"quantity": "the classical barrier to capturing an electron, in eV, where the level is in the gap and the curves give one under 2.5", "methods_and_checks": ["DFT, in supercells of 120 to 224 sites, with the screened hybrid HSE06, r²SCAN with 1/ε∞ of exact exchange (DD-r²SCAN), the middle-range hybrid HISS and plain r²SCAN. Each has its own band edges and its own curves, along the line between the two charges' minima. A small v is a vacancy. These missed their lab check: half of 16 in HSE06 were 0.12 to 2.3 eV where the measured activation energy is under 0.09, so a high one doesn't show that the real capture is slow."], "members": [{"member": "(+1/0)", "note": "HSE06's rests on an extended curve."}, {"member": "(0/-1)"}, {"member": "(-1/-2)", "note": "DD-r²SCAN's, HISS's and r²SCAN's rest on an extended curve.", "HSE06": 0.0, "DD-r²SCAN": 0.01, "HISS": 0.01, "r²SCAN": 0.03}]}, {"quantity": "the classical barrier to capturing a hole, in eV, where the level is in the gap and the curves give one under 2.5", "methods_and_checks": ["DFT, in supercells of 120 to 224 sites, with the screened hybrid HSE06, r²SCAN with 1/ε∞ of exact exchange (DD-r²SCAN), the middle-range hybrid HISS and plain r²SCAN. Each has its own band edges and its own curves, along the line between the two charges' minima. A small v is a vacancy. These missed their lab check: half of 16 in HSE06 were 0.12 to 2.3 eV where the measured activation energy is under 0.09, so a high one doesn't show that the real capture is slow."], "members": [{"member": "(+1/0)", "note": "DD-r²SCAN's and r²SCAN's rest on an extended curve.", "HSE06": 0.0, "DD-r²SCAN": 0.0, "HISS": 0.0, "r²SCAN": 0.02}, {"member": "(0/-1)", "note": "r²SCAN's rests on an extended curve.", "HSE06": 0.08, "HISS": 0.08, "r²SCAN": 0.03}, {"member": "(-1/-2)"}]}]}